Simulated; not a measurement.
{"material": "CoGa₃ on BP(110)", "family": "metallic compounds on III–V and II–VI semiconductors", "design": {"semiconductor": "BP", "face": "(110)", "contact": "CoGa3"}, "name": "CoGa₃ on BP(110)", "semiconductor": "BP", "semiconductor_face": "(110)", "contact": "CoGa3", "contact_structure": "relaxed from COD 1536084", "contact_space_group": "P4_2/mnm", "spin": "none, so any magnetic order is left out", "terminating_element": null, "segregated_element": null, "method": "Periodic cells of alternating semiconductor and contact, each with two interfaces and its own orientation of the contact, which takes the strain. The learned potential PET-MAD chose each cell's endings and arrangement. Our DFT code then relaxed all but the semiconductor's middle in r²SCAN (PAW, 480 eV). A barrier joins r²SCAN's Fermi level to the bulk's HSE06 band edges through the electrostatic potential in that middle, with spin–orbit coupling in the valence edge. It and the interface energy are means of the cell's two interfaces. The interface energy is against the bulk semiconductor and the strained contact, whose strain energy is the learned potential's, at the chemical potentials given, which are in the middle of any range that is left free, and against the pure element for any added atoms. That with no reservoir has each cell at the potentials that favour it least, of those that the two crystals allow. A relaxation has settled once its forces are under 0.12 eV/Å and the next step promises under 0.03 eV, or once they are under 0.35 eV/Å and two steps have gained under 0.03 eV.", "check_against_measurements": {"summary": "This method failed its comparison with measurements on such contacts. Against 47 published barriers of cleanly laid contacts on III–V crystals, nearly all pure metals and two on an antimony-covered face, it was 0.30 eV off (root mean square), and 0.19 eV too low on average. The difference between two contacts on one crystal was 0.22 eV off, which is worse than the 0.17 eV of predicting none, though the difference between two semiconductors under one metal did beat that. These compounds, the ordered alloys and interface energies are unchecked. So these values are this method's, and aren't known to be a real contact's.", "properties": {}}, "notes": ["every interface is clean and at 0 K; the search lets the outer 3 to 4 Å of each crystal mix, which for a reactive metal can take up most or all of the contact, as that may be only 11 Å thick", "the search is short and can miss the lowest arrangement, and the barriers have no image lowering or band bending", "the k-mesh is shifted to leave out the zone's centre, so states at a band's very edge aren't sampled; a negative barrier means that the Fermi level lies in the band, and its size is rough", "VASP supplied the band edges' small steps from the k-mesh to the true extrema, and the spin–orbit shift"], "caution": "Some of these results are doubtful; see the notes after them.", "electron_barrier_eV": 1.52, "hole_barrier_eV": 0.43, "hse06_band_gap_eV": 1.95, "interface_energy_J_per_m2": 1.58, "interface_energy_with_no_reservoir_J_per_m2": 1.7, "values_are": "means over the cells", "cells_without_a_result": 0, "barrier_standard_error_eV": 0.11, "barrier_standard_error_is": "from the difference between a cell's two interfaces", "chemical_potentials_against_the_elements_eV": {"B": -0.48, "P": -0.48, "Co": -0.39, "Ga": -0.13}, "cells": [{"contact_face": "(110)", "contact_strains_percent": [3.7, 0.1], "area_angstrom2": 58.1, "formula": "B50Co14Ga44P52", "electron_barrier_eV": 1.59, "hole_barrier_eV": 0.35, "interface_energy_J_per_m2": 1.57, "k_mesh": [4, 4, 1], "largest_force_eV_per_angstrom": 0.112, "relaxation_settled": true, "thickest_mixed_layer_angstrom": 0.0, "contact_atoms": 58, "contact_atoms_over_3.6_angstrom_from_the_semiconductors": 40, "structure_from_the_learned_potential": {"lattice_angstrom": [[6.409, 0.0, 0.0], [0.0, 9.064, 0.0], [-0.018, 0.006, 36.969]], "species": ["Co", "Ga", "Ga", "Ga", "Ga", "Co", "Co", "Ga", "Ga", "Ga", "Ga", "Ga", "Ga", "Ga", "Co", "Ga", "P", "P", "B", "B", "P", "P", "B", "P", "P", "P", "B", "P", "B", "B", "B", "B", "P", "B", "P", "B", "P", "B", "P", "B", "P", "B", "P", "B", "P", "B", "P", "B", "P", "B", "P", "B", "P", "B", "P", "B", "P", "B", "P", "B", "P", "B", "P", "B", "P", "B", "P", "B", "P", "B", "P", "B", "P", "B", "P", "B", "P", "B", "P", "B", "P", "B", "P", "B", "P", "B", "P", "B", "P", "B", "P", "B", "P", "B", "P", "B", "P", "P", "B", "B", "P", "P", "B", "P", "B", "B", "B", "B", "P", "P", "P", "B", "P", "P", "B", "B", "P", "P", "Ga", "Co", "Ga", "Ga", "Ga", "Ga", "Ga", "Ga", "Ga", "Co", "Co", "Ga", "Ga", "Ga", "Ga", "Co", "Ga", "Ga", "Co", "Ga", "Ga", "Ga", "Ga", "Co", "Ga", "Ga", "Ga", "Ga", "Co", "Ga", "Ga", "Co", "Ga", "Ga", "Co", "Ga", "Ga", "Ga", "Ga", "Co", "Ga", "Ga"], "cartesian_positions_angstrom": [[4.811, 7.778, -13.462], [3.213, 3.231, -13.314], [6.401, 3.231, -13.306], [0.033, 6.067, -13.274], [3.175, 6.071, -13.271], [4.809, 1.445, -13.315], [1.606, 4.606, -12.151], [6.373, 8.84, -12.024], [3.254, 8.85, -12.022], [1.611, 2.352, -11.165], [4.821, 1.736, -10.896], [1.598, 6.572, -10.806], [3.552, 4.648, -10.749], [6.062, 4.646, -10.751], [1.606, 0.156, -10.395], [4.812, 6.745, -9.348], [2.985, 8.17, -8.93], [0.229, 8.172, -8.93], [1.606, 2.204, -8.843], [4.812, 2.282, -8.809], [3.208, 3.36, -8.776], [6.416, 3.362, -8.777], [1.606, 6.863, -8.686], [4.811, 1.13, -7.251], [1.606, 5.651, -7.222], [4.811, 5.635, -7.22], [3.2, 4.521, -7.191], [1.606, 1.16, -7.195], [3.203, 0.035, -7.208], [0.012, 4.521, -7.191], [0.009, 0.034, -7.206], [4.809, 6.797, -5.625], [3.207, 3.398, -5.597], [4.809, 2.264, -5.62], [3.207, 7.934, -5.627], [1.604, 6.795, -5.612], [0.002, 3.398, -5.597], [1.605, 2.28, -5.593], [0.002, 7.933, -5.626], [0.0, 0.0, -4.006], [4.807, 5.665, -4.006], [0.0, 4.532, -4.006], [4.807, 1.133, -4.006], [3.205, 0.0, -4.006], [1.602, 5.665, -4.006], [3.205, 4.532, -4.006], [1.602, 1.133, -4.006], [1.602, 2.266, -2.403], [0.0, 7.931, -2.403], [1.602, 6.798, -2.403], [0.0, 3.399, -2.403], [4.807, 2.266, -2.403], [3.205, 7.931, -2.403], [4.807, 6.798, -2.403], [3.205, 3.399, -2.403], [3.205, 4.532, -0.801], [1.602, 1.133, -0.801], [3.205, 9.064, -0.801], [1.602, 5.665, -0.801], [6.409, 4.532, -0.801], [4.807, 1.133, -0.801], [6.409, 9.064, -0.801], [4.807, 5.665, -0.801], [4.807, 6.798, 0.801], [3.205, 3.399, 0.801], [4.807, 2.266, 0.801], [3.205, 7.931, 0.801], [1.602, 6.798, 0.801], [0.0, 3.399, 0.801], [1.602, 2.266, 0.801], [0.0, 7.931, 0.801], [0.0, 0.0, 2.403], [4.807, 5.665, 2.403], [0.0, 4.532, 2.403], [4.807, 1.133, 2.403], [3.205, 0.0, 2.403], [1.602, 5.665, 2.403], [3.205, 4.532, 2.403], [1.602, 1.133, 2.403], [1.602, 2.266, 4.006], [0.0, 7.931, 4.006], [1.602, 6.798, 4.006], [0.0, 3.399, 4.006], [4.807, 2.266, 4.006], [3.205, 7.931, 4.006], [4.807, 6.798, 4.006], [3.205, 3.399, 4.006], [3.205, 4.535, 5.604], [1.6, 1.125, 5.611], [3.204, -0.008, 5.618], [1.6, 5.667, 5.61], [-0.005, 4.536, 5.604], [4.804, 1.129, 5.619], [-0.004, -0.008, 5.618], [4.804, 5.672, 5.615], [1.598, 2.278, 7.196], [-0.004, 3.397, 7.199], [3.2, 3.396, 7.2], [1.597, 6.791, 7.22], [4.802, 2.262, 7.228], [6.405, 7.927, 7.236], [3.2, 7.926, 7.236], [4.803, 6.794, 7.237], [1.596, 1.155, 8.799], [0.003, 4.515, 8.797], [3.188, 4.515, 8.798], [-0.002, 0.03, 8.813], [3.193, 0.028, 8.814], [1.595, 5.643, 8.826], [4.8, 5.626, 8.83], [4.799, 1.124, 8.857], [1.592, 6.856, 10.286], [6.402, 3.353, 10.382], [3.193, 3.351, 10.383], [4.798, 2.274, 10.417], [1.592, 2.196, 10.451], [0.217, 8.164, 10.535], [2.968, 8.164, 10.538], [4.798, 6.742, 10.956], [1.586, 0.149, 12.002], [6.049, 4.647, 12.349], [3.536, 4.64, 12.354], [1.588, 6.575, 12.412], [4.806, 1.739, 12.506], [1.594, 2.348, 12.773], [6.348, 8.838, 13.631], [3.233, 8.853, 13.634], [1.589, 4.609, 13.754], [4.792, 1.446, 14.921], [0.015, 6.069, 14.881], [3.156, 6.072, 14.883], [6.384, 3.232, 14.91], [3.196, 3.232, 14.92], [4.792, 7.779, 15.071], [6.304, 0.115, 16.328], [3.282, 0.115, 16.333], [1.585, 4.621, 16.346], [1.585, 2.357, 17.112], [1.584, 6.878, 17.125], [4.793, 6.861, 17.151], [4.793, 2.364, 17.092], [1.588, 0.094, 17.939], [6.296, 4.599, 17.942], [3.284, 4.599, 17.943], [0.034, 7.78, 19.288], [0.018, 1.439, 19.288], [4.791, 6.006, 19.289], [3.136, 7.779, 19.287], [3.152, 1.444, 19.29], [4.793, 3.193, 19.289], [6.303, 4.603, 20.627], [3.28, 4.601, 20.629], [1.589, 0.094, 20.635], [1.586, 6.879, 21.452], [1.582, 2.359, 21.466], [4.795, 2.37, 21.488], [4.792, 6.861, 21.43], [1.587, 4.626, 22.227], [6.299, 0.116, 22.242], [3.285, 0.118, 22.242]]}, "structure_relaxed_in_r2scan": {"lattice_angstrom": [[6.409, 0.0, 0.0], [0.0, 9.064, 0.0], [-0.015, -0.025, 37.0]], "species": ["Co", "Ga", "Ga", "Ga", "Ga", "Co", "Co", "Ga", "Ga", "Ga", "Ga", "Ga", "Ga", "Ga", "Co", "Ga", "P", "P", "B", "B", "P", "P", "B", "P", "P", "P", "B", "P", "B", "B", "B", "B", "P", "B", "P", "B", "P", "B", "P", "B", "P", "B", "P", "B", "P", "B", "P", "B", "P", "B", "P", "B", "P", "B", "P", "B", "P", "B", "P", "B", "P", "B", "P", "B", "P", "B", "P", "B", "P", "B", "P", "B", "P", "B", "P", "B", "P", "B", "P", "B", "P", "B", "P", "B", "P", "B", "P", "B", "P", "B", "P", "B", "P", "B", "P", "B", "P", "P", "B", "B", "P", "P", "B", "P", "B", "B", "B", "B", "P", "P", "P", "B", "P", "P", "B", "B", "P", "P", "Ga", "Co", "Ga", "Ga", "Ga", "Ga", "Ga", "Ga", "Ga", "Co", "Co", "Ga", "Ga", "Ga", "Ga", "Co", "Ga", "Ga", "Co", "Ga", "Ga", "Ga", "Ga", "Co", "Ga", "Ga", "Ga", "Ga", "Co", "Ga", "Ga", "Co", "Ga", "Ga", "Co", "Ga", "Ga", "Ga", "Ga", "Co", "Ga", "Ga"], "cartesian_positions_angstrom": [[4.808, 7.809, -13.468], [3.184, 3.217, -13.306], [6.43, 3.217, -13.302], [0.021, 6.088, -13.236], [3.184, 6.089, -13.234], [4.807, 1.475, -13.344], [1.603, 4.586, -12.162], [6.344, 8.856, -11.983], [3.272, 8.86, -11.984], [1.605, 2.31, -11.132], [4.81, 1.782, -10.917], [1.604, 6.601, -10.836], [3.548, 4.686, -10.734], [6.067, 4.688, -10.732], [1.603, 0.111, -10.412], [4.81, 6.777, -9.314], [2.988, 8.15, -8.92], [0.22, 8.15, -8.919], [1.604, 2.238, -8.848], [4.809, 2.278, -8.811], [3.21, 3.382, -8.779], [6.407, 3.382, -8.779], [1.604, 6.86, -8.689], [4.808, 1.129, -7.242], [1.604, 5.642, -7.213], [4.808, 5.634, -7.215], [3.197, 4.519, -7.178], [1.603, 1.162, -7.216], [3.201, 0.035, -7.211], [0.01, 4.52, -7.178], [0.006, 0.035, -7.211], [4.807, 6.802, -5.624], [3.206, 3.393, -5.596], [4.808, 2.261, -5.615], [3.204, 7.934, -5.629], [1.603, 6.796, -5.613], [-0.0, 3.393, -5.596], [1.603, 2.274, -5.598], [0.002, 7.933, -5.629], [0.0, 0.0, -4.006], [4.807, 5.665, -4.006], [0.0, 4.532, -4.006], [4.807, 1.133, -4.006], [3.205, 0.0, -4.006], [1.602, 5.665, -4.006], [3.205, 4.532, -4.006], [1.602, 1.133, -4.006], [1.602, 2.266, -2.403], [0.0, 7.931, -2.403], [1.602, 6.798, -2.403], [0.0, 3.399, -2.403], [4.807, 2.266, -2.403], [3.205, 7.931, -2.403], [4.807, 6.798, -2.403], [3.205, 3.399, -2.403], [3.205, 4.532, -0.801], [1.602, 1.133, -0.801], [3.205, 9.064, -0.801], [1.602, 5.665, -0.801], [6.409, 4.532, -0.801], [4.807, 1.133, -0.801], [6.409, 9.064, -0.801], [4.807, 5.665, -0.801], [4.807, 6.798, 0.801], [3.205, 3.399, 0.801], [4.807, 2.266, 0.801], [3.205, 7.931, 0.801], [1.602, 6.798, 0.801], [0.0, 3.399, 0.801], [1.602, 2.266, 0.801], [0.0, 7.931, 0.801], [0.0, 0.0, 2.403], [4.807, 5.665, 2.403], [0.0, 4.532, 2.403], [4.807, 1.133, 2.403], [3.205, 0.0, 2.403], [1.602, 5.665, 2.403], [3.205, 4.532, 2.403], [1.602, 1.133, 2.403], [1.602, 2.266, 4.006], [0.0, 7.931, 4.006], [1.602, 6.798, 4.006], [0.0, 3.399, 4.006], [4.807, 2.266, 4.006], [3.205, 7.931, 4.006], [4.807, 6.798, 4.006], [3.205, 3.399, 4.006], [3.204, 4.535, 5.603], [1.601, 1.122, 5.611], [3.204, -0.009, 5.618], [1.601, 5.669, 5.61], [-0.003, 4.536, 5.602], [4.805, 1.127, 5.619], [-0.003, -0.009, 5.618], [4.805, 5.674, 5.618], [1.6, 2.269, 7.2], [-0.001, 3.391, 7.193], [3.201, 3.391, 7.194], [1.599, 6.794, 7.218], [4.804, 2.262, 7.221], [6.409, 7.931, 7.24], [3.2, 7.93, 7.241], [4.805, 6.802, 7.237], [1.599, 1.16, 8.823], [0.006, 4.514, 8.778], [3.192, 4.513, 8.779], [0.001, 0.037, 8.818], [3.197, 0.035, 8.819], [1.599, 5.638, 8.815], [4.803, 5.627, 8.822], [4.803, 1.129, 8.846], [1.598, 6.856, 10.292], [6.399, 3.38, 10.381], [3.204, 3.377, 10.382], [4.803, 2.274, 10.417], [1.596, 2.237, 10.453], [0.214, 8.146, 10.521], [2.98, 8.146, 10.526], [4.803, 6.772, 10.92], [1.591, 0.106, 12.017], [6.056, 4.687, 12.332], [3.537, 4.68, 12.337], [1.592, 6.601, 12.442], [4.808, 1.782, 12.521], [1.594, 2.305, 12.734], [6.33, 8.848, 13.584], [3.261, 8.861, 13.587], [1.592, 4.58, 13.762], [4.794, 1.462, 14.942], [0.007, 6.078, 14.834], [3.17, 6.08, 14.835], [6.414, 3.209, 14.9], [3.172, 3.208, 14.906], [4.794, 7.798, 15.067], [6.297, 0.121, 16.325], [3.293, 0.119, 16.329], [1.588, 4.638, 16.362], [1.587, 2.379, 17.162], [1.587, 6.896, 17.125], [4.794, 6.869, 17.138], [4.794, 2.385, 17.097], [1.589, 0.103, 17.929], [6.296, 4.625, 17.941], [3.289, 4.625, 17.94], [0.016, 7.807, 19.298], [-0.004, 1.428, 19.297], [4.792, 6.011, 19.297], [3.161, 7.807, 19.297], [3.179, 1.43, 19.297], [4.792, 3.221, 19.299], [6.298, 4.623, 20.653], [3.287, 4.623, 20.653], [1.588, 0.099, 20.667], [1.588, 6.891, 21.471], [1.587, 2.375, 21.431], [4.793, 2.381, 21.501], [4.792, 6.864, 21.457], [1.588, 4.632, 22.234], [6.296, 0.112, 22.271], [3.291, 0.112, 22.269]]}}, {"contact_face": "(101)", "contact_strains_percent": [3.7, 1.9], "area_angstrom2": 58.1, "formula": "B55Co12Ga36P56", "electron_barrier_eV": 1.45, "hole_barrier_eV": 0.5, "interface_energy_J_per_m2": 1.59, "rough_electron_barriers_at_the_semiconductors_upper_and_lower_faces_from_the_field_in_its_middle_eV": [1.24, 1.66], "k_mesh": [4, 4, 1], "largest_force_eV_per_angstrom": 0.054, "relaxation_settled": true, "thickest_mixed_layer_angstrom": 0.0, "contact_atoms": 48, "contact_atoms_over_3.6_angstrom_from_the_semiconductors": 32, "structure_from_the_learned_potential": {"lattice_angstrom": [[6.409, 0.0, 0.0], [0.0, 9.064, 0.0], [2.47, -1.521, 36.104]], "species": ["Co", "Co", "Ga", "Ga", "Ga", "Ga", "Ga", "Ga", "Co", "Co", "Ga", "Ga", "Ga", "Ga", "B", "B", "P", "P", "P", "P", "B", "B", "P", "P", "B", "B", "B", "B", "P", "P", "B", "B", "P", "P", "P", "P", "B", "B", "B", "P", "B", "P", "B", "P", "B", "P", "B", "P", "B", "P", "B", "P", "B", "P", "B", "P", "B", "P", "B", "P", "B", "P", "B", "P", "B", "P", "B", "P", "B", "P", "B", "P", "B", "P", "B", "P", "B", "P", "B", "P", "B", "P", "B", "P", "B", "P", "B", "P", "B", "P", "B", "P", "B", "P", "B", "P", "B", "P", "B", "P", "B", "P", "P", "B", "B", "P", "P", "P", "B", "B", "B", "P", "P", "B", "B", "P", "B", "P", "B", "B", "P", "P", "B", "P", "P", "Ga", "Ga", "Co", "Co", "Ga", "Ga", "Ga", "Ga", "Ga", "Co", "Ga", "Co", "Ga", "Ga", "Ga", "Ga", "Ga", "Ga", "Co", "Co", "Ga", "Ga", "Ga", "Ga", "Ga", "Ga", "Co", "Co", "Ga", "Ga", "Ga", "Ga", "Ga", "Ga"], "cartesian_positions_angstrom": [[5.836, 0.115, -14.959], [0.578, 4.639, -14.946], [0.709, 2.063, -14.572], [5.706, 6.595, -14.553], [1.586, 8.456, -14.273], [4.825, 3.922, -14.276], [2.697, 5.712, -13.931], [3.714, 1.178, -13.937], [3.79, 7.832, -13.879], [2.628, 3.298, -13.893], [5.724, 8.563, -12.546], [0.694, 4.023, -12.543], [3.257, 7.351, -11.677], [3.166, 2.822, -11.683], [6.359, 0.112, -10.569], [0.061, 4.642, -10.567], [1.658, 1.127, -10.473], [4.763, 5.658, -10.468], [1.734, 5.704, -10.441], [4.687, 1.175, -10.441], [3.185, 9.011, -10.298], [3.238, 4.478, -10.298], [6.398, 7.958, -8.938], [0.023, 3.425, -8.937], [1.61, 2.25, -8.829], [4.812, 6.782, -8.827], [1.608, 6.821, -8.816], [4.813, 2.288, -8.814], [3.213, 7.919, -8.752], [3.208, 3.386, -8.752], [6.413, -0.008, -7.258], [6.414, 4.524, -7.258], [1.591, 5.675, -7.223], [4.82, 5.664, -7.22], [4.827, 1.142, -7.222], [1.598, 1.132, -7.221], [3.215, 0.013, -7.185], [3.202, 4.545, -7.185], [4.814, 6.795, -5.611], [3.206, 3.399, -5.602], [4.815, 2.267, -5.61], [3.208, 7.931, -5.602], [1.599, 6.799, -5.61], [0.004, 3.401, -5.63], [1.6, 2.263, -5.611], [0.0, 7.933, -5.63], [0.0, 0.0, -4.006], [4.807, 5.665, -4.006], [0.0, 4.532, -4.006], [4.807, 1.133, -4.006], [3.205, 0.0, -4.006], [1.602, 5.665, -4.006], [3.205, 4.532, -4.006], [1.602, 1.133, -4.006], [1.602, 2.266, -2.403], [0.0, 7.931, -2.403], [1.602, 6.798, -2.403], [0.0, 3.399, -2.403], [4.807, 2.266, -2.403], [3.205, 7.931, -2.403], [4.807, 6.798, -2.403], [3.205, 3.399, -2.403], [3.205, 4.532, -0.801], [1.602, 1.133, -0.801], [3.205, 9.064, -0.801], [1.602, 5.665, -0.801], [6.409, 4.532, -0.801], [4.807, 1.133, -0.801], [6.409, 9.064, -0.801], [4.807, 5.665, -0.801], [4.807, 6.798, 0.801], [3.205, 3.399, 0.801], [4.807, 2.266, 0.801], [3.205, 7.931, 0.801], [1.602, 6.798, 0.801], [0.0, 3.399, 0.801], [1.602, 2.266, 0.801], [0.0, 7.931, 0.801], [0.0, 0.0, 2.403], [4.807, 5.665, 2.403], [0.0, 4.532, 2.403], [4.807, 1.133, 2.403], [3.205, 0.0, 2.403], [1.602, 5.665, 2.403], [3.205, 4.532, 2.403], [1.602, 1.133, 2.403], [1.602, 2.266, 4.006], [0.0, 7.931, 4.006], [1.602, 6.798, 4.006], [0.0, 3.399, 4.006], [4.807, 2.266, 4.006], [3.205, 7.931, 4.006], [4.807, 6.798, 4.006], [3.205, 3.399, 4.006], [3.205, 4.528, 5.617], [1.605, 1.135, 5.624], [3.2, 0.001, 5.618], [1.598, 5.656, 5.601], [-0.006, 4.522, 5.599], [4.798, 1.132, 5.625], [-0.001, 0.009, 5.609], [4.805, 5.669, 5.607], [6.402, 3.362, 7.184], [1.594, 6.803, 7.18], [4.803, 6.824, 7.197], [0.007, 7.95, 7.212], [3.203, 3.39, 7.235], [3.184, 7.934, 7.232], [1.61, 2.251, 7.25], [4.79, 2.248, 7.257], [6.393, 4.52, 8.707], [4.829, 5.677, 8.766], [1.58, 5.658, 8.76], [3.218, 4.591, 8.795], [0.006, 0.033, 8.817], [4.784, 1.063, 8.867], [3.172, 9.038, 8.881], [1.604, 1.157, 8.925], [1.54, 6.794, 10.295], [4.888, 6.748, 10.362], [0.058, 3.541, 10.375], [0.002, 7.956, 10.404], [1.633, 2.436, 10.444], [3.075, 3.628, 10.487], [3.211, 7.768, 10.491], [4.816, 2.035, 11.034], [6.388, 5.531, 11.554], [1.969, 7.128, 12.344], [2.898, 2.588, 12.365], [3.098, 0.191, 12.573], [2.163, 4.791, 12.899], [0.77, 1.845, 12.711], [4.238, 6.396, 12.755], [6.246, 8.364, 12.953], [5.046, 1.379, 13.52], [5.089, 3.807, 13.633], [6.359, 5.923, 13.814], [1.854, 7.161, 14.718], [2.981, 2.469, 14.701], [4.17, 8.942, 15.145], [0.884, 4.458, 15.33], [5.052, 6.383, 15.673], [6.275, 1.829, 15.578], [1.879, 2.902, 16.728], [3.083, 7.497, 16.694], [3.113, 4.986, 16.994], [1.837, 0.449, 16.944], [4.074, 2.219, 17.333], [0.894, 6.734, 17.371], [6.255, 3.987, 17.841], [5.094, 8.53, 17.785], [6.277, 1.533, 17.996], [5.07, 6.072, 18.051], [1.889, 2.684, 19.122], [3.073, 7.241, 19.116], [3.968, 4.685, 19.648], [0.953, 0.154, 19.63], [5.002, 1.998, 19.922], [6.36, 6.536, 19.945]]}, "structure_relaxed_in_r2scan": {"lattice_angstrom": [[6.409, 0.0, 0.0], [0.0, 9.064, 0.0], [2.503, -1.65, 36.144]], "species": ["Co", "Co", "Ga", "Ga", "Ga", "Ga", "Ga", "Ga", "Co", "Co", "Ga", "Ga", "Ga", "Ga", "B", "B", "P", "P", "P", "P", "B", "B", "P", "P", "B", "B", "B", "B", "P", "P", "B", "B", "P", "P", "P", "P", "B", "B", "B", "P", "B", "P", "B", "P", "B", "P", "B", "P", "B", "P", "B", "P", "B", "P", "B", "P", "B", "P", "B", "P", "B", "P", "B", "P", "B", "P", "B", "P", "B", "P", "B", "P", "B", "P", "B", "P", "B", "P", "B", "P", "B", "P", "B", "P", "B", "P", "B", "P", "B", "P", "B", "P", "B", "P", "B", "P", "B", "P", "B", "P", "B", "P", "P", "B", "B", "P", "P", "P", "B", "B", "B", "P", "P", "B", "B", "P", "B", "P", "B", "B", "P", "P", "B", "P", "P", "Ga", "Ga", "Co", "Co", "Ga", "Ga", "Ga", "Ga", "Ga", "Co", "Ga", "Co", "Ga", "Ga", "Ga", "Ga", "Ga", "Ga", "Co", "Co", "Ga", "Ga", "Ga", "Ga", "Ga", "Ga", "Co", "Co", "Ga", "Ga", "Ga", "Ga", "Ga", "Ga"], "cartesian_positions_angstrom": [[5.832, 0.168, -14.967], [0.57, 4.699, -14.975], [0.704, 2.137, -14.612], [5.702, 6.674, -14.603], [1.593, 8.592, -14.205], [4.813, 4.051, -14.223], [2.666, 5.757, -13.879], [3.754, 1.228, -13.865], [3.781, 7.865, -13.889], [2.626, 3.332, -13.914], [5.671, 8.589, -12.529], [0.738, 4.08, -12.541], [3.304, 7.31, -11.669], [3.104, 2.792, -11.678], [6.354, 0.108, -10.556], [0.057, 4.642, -10.56], [1.655, 1.11, -10.47], [4.755, 5.642, -10.464], [1.73, 5.697, -10.431], [4.68, 1.166, -10.436], [3.183, 9.0, -10.302], [3.226, 4.462, -10.306], [6.388, 7.948, -8.924], [0.022, 3.418, -8.926], [1.602, 2.24, -8.822], [4.808, 6.77, -8.82], [1.602, 6.819, -8.81], [4.809, 2.288, -8.812], [3.211, 7.904, -8.746], [3.199, 3.374, -8.746], [6.406, -0.013, -7.255], [6.414, 4.519, -7.254], [1.588, 5.669, -7.219], [4.819, 5.656, -7.217], [4.822, 1.137, -7.221], [1.591, 1.125, -7.219], [3.21, 0.01, -7.185], [3.2, 4.541, -7.185], [4.812, 6.792, -5.61], [3.203, 3.397, -5.601], [4.812, 2.266, -5.611], [3.207, 7.928, -5.601], [1.597, 6.798, -5.61], [0.003, 3.397, -5.627], [1.598, 2.26, -5.61], [-0.002, 7.93, -5.628], [0.0, 0.0, -4.006], [4.807, 5.665, -4.006], [0.0, 4.532, -4.006], [4.807, 1.133, -4.006], [3.205, 0.0, -4.006], [1.602, 5.665, -4.006], [3.205, 4.532, -4.006], [1.602, 1.133, -4.006], [1.602, 2.266, -2.403], [0.0, 7.931, -2.403], [1.602, 6.798, -2.403], [0.0, 3.399, -2.403], [4.807, 2.266, -2.403], [3.205, 7.931, -2.403], [4.807, 6.798, -2.403], [3.205, 3.399, -2.403], [3.205, 4.532, -0.801], [1.602, 1.133, -0.801], [3.205, 9.064, -0.801], [1.602, 5.665, -0.801], [6.409, 4.532, -0.801], [4.807, 1.133, -0.801], [6.409, 9.064, -0.801], [4.807, 5.665, -0.801], [4.807, 6.798, 0.801], [3.205, 3.399, 0.801], [4.807, 2.266, 0.801], [3.205, 7.931, 0.801], [1.602, 6.798, 0.801], [0.0, 3.399, 0.801], [1.602, 2.266, 0.801], [0.0, 7.931, 0.801], [0.0, 0.0, 2.403], [4.807, 5.665, 2.403], [0.0, 4.532, 2.403], [4.807, 1.133, 2.403], [3.205, 0.0, 2.403], [1.602, 5.665, 2.403], [3.205, 4.532, 2.403], [1.602, 1.133, 2.403], [1.602, 2.266, 4.006], [0.0, 7.931, 4.006], [1.602, 6.798, 4.006], [0.0, 3.399, 4.006], [4.807, 2.266, 4.006], [3.205, 7.931, 4.006], [4.807, 6.798, 4.006], [3.205, 3.399, 4.006], [3.201, 4.532, 5.616], [1.604, 1.136, 5.624], [3.196, -0.0, 5.619], [1.595, 5.66, 5.605], [-0.008, 4.523, 5.599], [4.796, 1.133, 5.624], [-0.003, 0.01, 5.607], [4.802, 5.671, 5.602], [6.402, 3.369, 7.185], [1.584, 6.804, 7.191], [4.8, 6.824, 7.187], [-0.001, 7.957, 7.209], [3.199, 3.398, 7.232], [3.176, 7.931, 7.234], [1.608, 2.258, 7.246], [4.785, 2.257, 7.249], [6.399, 4.52, 8.713], [4.827, 5.671, 8.749], [1.581, 5.664, 8.784], [3.225, 4.586, 8.791], [-0.01, 0.057, 8.8], [4.76, 1.087, 8.864], [3.155, 9.039, 8.883], [1.594, 1.18, 8.921], [1.532, 6.828, 10.331], [4.891, 6.754, 10.324], [0.025, 3.547, 10.402], [-0.027, 7.988, 10.363], [1.612, 2.456, 10.466], [3.004, 3.712, 10.542], [3.218, 7.764, 10.478], [4.789, 2.069, 11.02], [6.294, 5.553, 11.554], [2.061, 7.155, 12.405], [2.942, 2.558, 12.384], [3.152, 0.192, 12.575], [2.201, 4.808, 12.734], [0.819, 1.824, 12.715], [4.254, 6.459, 12.953], [6.351, 8.378, 12.866], [5.097, 1.38, 13.554], [5.141, 3.784, 13.6], [6.384, 5.902, 13.826], [1.859, 7.144, 14.743], [3.005, 2.394, 14.702], [4.261, 8.834, 15.088], [0.975, 4.382, 15.227], [5.11, 6.333, 15.716], [6.309, 1.805, 15.601], [1.939, 2.901, 16.733], [3.092, 7.483, 16.716], [3.154, 4.981, 17.034], [1.883, 0.445, 17.03], [4.125, 2.252, 17.361], [0.911, 6.767, 17.407], [6.314, 3.986, 17.813], [5.091, 8.533, 17.806], [6.296, 1.528, 18.028], [5.126, 6.054, 18.085], [1.916, 2.63, 19.141], [3.108, 7.206, 19.145], [4.063, 4.707, 19.766], [0.9, 0.164, 19.759], [5.033, 1.985, 19.964], [6.371, 6.53, 19.998]]}}], "notes_on_the_results": {"notes": ["at hole barriers under 0.37 eV the Fermi level is inside r²SCAN's own valence band, whose holes may hold the barrier up", "the search could add or remove atoms at the chemical potentials given, as if from a reservoir, and the interface energy includes what that gained; had the two crystals been their only source, with pure elements left over, the same cells would give 1.70 J/m², or less if those elements reacted in turn"]}, "run_times": ["structure search with the learned potential PET-MAD, 2 runs (159 to 160 atoms): 705 to 1,021 s each on 16 vCPUs (AMD EPYC, Intel Xeon).", "r²SCAN relaxation in our DFT code, 2 runs (159 to 160 atoms): 108 to 122 s each on 16 vCPUs (AMD EPYC).", "r²SCAN single point in our DFT code (160 atoms): 926 s on 16 vCPUs (AMD EPYC).", "r²SCAN single point in our DFT code (159 atoms): 347 s on 16 vCPUs (Intel Xeon)."]}